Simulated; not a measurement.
{"formula": "Na2Lu(CO3)(PO4)", "space_group": "P2_1/m", "property": "electric field gradients and quadrupole couplings", "method": {"name": "r²SCAN", "program": "dft", "known_error": "In our tests on 74 crystals, 83 quadrupole couplings of various elements lay typically 10% from the measured ones, and within 25% four times in five, though small ones can be far off."}, "notes": ["The gradients are for atoms at rest. Vzz is the tensor's principal value of largest size. A coupling is the size of eQVzz/h, for the isotope's tabulated quadrupole moment Q (Stone, IAEA, INDC(NDS)-0833, 2021). A site's number counts its element's sites in the structure's order.", "Spin–orbit coupling is left out, which can move the gradients at and beside Lu. In our tests it moved some heavy elements' by next to nothing, and Bi's in Bi₂Se₃ by over half.", "The remaining notes are on the crystal's structure and ground state.", "The gap in r²SCAN is typically 20 to 30% too narrow, by our tests."], "caution": "Some of these results are doubtful; see the notes after them.", "structure": {"cell": {"a": 5.09, "b": 6.862, "c": 9.248, "beta": 90.71}, "sites": [["Na", "4f", 0.2416, 0.008, 0.2124], ["Lu", "2e", 0.217, 0.25, 0.6298], ["C", "2e", 0.2634, 0.25, 0.9189], ["P", "2e", 0.6994, 0.25, 0.4177], ["O", "2e", 0.034, 0.25, 0.8555], ["O", "2e", 0.2957, 0.25, 0.0529], ["O", "2e", 0.3949, 0.25, 0.4107], ["O", "2e", 0.4615, 0.25, 0.8291], ["O", "2e", 0.78, 0.25, 0.5808], ["O", "4f", 0.1924, 0.5665, 0.6543]], "relaxed_in": "r²SCAN", "starting_structure": "a calculated one from the Materials Project"}, "values": {"sites": {"Na": {"Vzz_1e21_V_per_m2": -0.91, "asymmetry": 0.51, "Vzz_axis": "at 28° to its shortest bond (to O)", "isotope": "23Na", "quadrupole_coupling_size_MHz": 2.3, "highest_NQR_line_MHz": 1.2}, "Lu": {"Vzz_1e21_V_per_m2": 18.0, "asymmetry": 0.14, "isotope": "175Lu", "quadrupole_coupling_size_MHz": 1521, "highest_NQR_line_MHz": 325}, "C": {"Vzz_1e21_V_per_m2": 3.15, "asymmetry": 0.31}, "P": {"Vzz_1e21_V_per_m2": -1.09, "asymmetry": 0.8}, "O1": {"Vzz_1e21_V_per_m2": 11.7, "asymmetry": 0.77, "isotope": "17O", "quadrupole_coupling_size_MHz": 7.23, "highest_NQR_line_MHz": 1.98}, "O2": {"Vzz_1e21_V_per_m2": -13.2, "asymmetry": 0.71, "isotope": "17O", "quadrupole_coupling_size_MHz": 8.15, "highest_NQR_line_MHz": 2.26}, "O3": {"Vzz_1e21_V_per_m2": 8.01, "asymmetry": 0.12, "isotope": "17O", "quadrupole_coupling_size_MHz": 4.96, "highest_NQR_line_MHz": 1.48}, "O4": {"Vzz_1e21_V_per_m2": 11.8, "asymmetry": 0.67, "isotope": "17O", "quadrupole_coupling_size_MHz": 7.29, "highest_NQR_line_MHz": 2.04}, "O5": {"Vzz_1e21_V_per_m2": 7.77, "asymmetry": 0.49, "isotope": "17O", "quadrupole_coupling_size_MHz": 4.81, "highest_NQR_line_MHz": 1.38}, "O6": {"Vzz_1e21_V_per_m2": 8.51, "asymmetry": 0.14, "isotope": "17O", "quadrupole_coupling_size_MHz": 5.27, "highest_NQR_line_MHz": 1.57}}}, "ground_state": {"method": "r²SCAN", "program": "dft", "energy_above_hull_meV_per_atom": 40, "magnetic_order": "none"}, "notes_on_the_results": {"notes": ["Where the asymmetry is near 1, Vzz's sign and axis say little."]}, "run_times": {"this_property": ["r²SCAN single point with electric field gradients (24 atoms, 120 k-points): 12 s on 16 vCPUs (Intel Xeon)."]}}